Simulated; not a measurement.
{"series": "Si3H8* + Cl* → SiH3SiH2SiH2* + HCl* on Mo₃Si(110)", "what_changes": "the layer that covers the face", "about": "These values are gathered from the members' own records, and the series may have further members that aren't given here. A pair of members is compared in the methods that have both. The methods disagree on it if two put it in opposite orders, each by more than any stated margin, and it's otherwise too close to tell if one is within that margin. Signs are counted likewise. A percentage is null where the mean size is within the margin. Agreement between methods doesn't show that they're right.", "quantities": [{"quantity": "the top above the reactants, in eV", "methods_and_checks": ["Plane-wave PAW DFT. rev-vdW-DF2 made the structures and vibrations, from starts that learned potentials proposed, and r²SCAN+rVV10, optB88-vdW and RPBE are single points on those structures. optB88-vdW is close kin to rev-vdW-DF2, so their agreement shows little. RPBE has no dispersion, so it binds large fragments too weakly, to the slab and to each other. A star marks what is adsorbed. Energies are electronic, with no zero-point energy unless they say so. PET-MAD ran with D3 dispersion. A covered cell keeps its whole layer, and no barrier to getting through that is counted. Against 15 barriers of small molecules on Ru, Rh, Ir and NiAl, derived from measurements (three are those of functionals that match molecular beams, one of them RPBE), the mean absolute error was 0.41 eV (46% of the mean size) in rev-vdW-DF2, 0.50 (55%) in r²SCAN+rVV10, 0.35 (39%) in optB88-vdW and 0.16 (18%) in RPBE. On average rev-vdW-DF2 put the 7 from the gas 0.56 eV (77%) too low, the 5 splittings on the surface 0.29 eV (31%) too low and the 3 recombinations 0.28 eV (22%) too high. In rev-vdW-DF2, 29 differences between them of over 0.2 eV (0.87 on average) were 58% off, and 86% had the right sign. So rev-vdW-DF2 missed our pass mark (0.2 eV and 25%, with differences under 50% off and 85% right in sign). RPBE met it. Trends between faces are barely tested. No measured case had a halogen, a precursor or a large ligand, or was on Mo or a silicide. That check is of clean faces. Among spectators only two values were checked, water's binding among O on Ru and CO's barrier to burning among O on Rh (with 0.44 of a layer, against the measured 0.5), and the mean absolute error was 0.18 eV (20% of the mean size) in rev-vdW-DF2, 0.33 (37%) in r²SCAN+rVV10, 0.18 (21%) in optB88-vdW and 0.27 (30%) in RPBE. These are too few for a pass."], "members": [{"member": "none", "rev-vdW-DF2": 1.14, "r²SCAN+rVV10": 1.17, "optB88-vdW": 1.22, "RPBE": 1.21}, {"member": "Cl*, 12 in the cell, or 8.9 a nm²", "note": "Its own record lists doubts. ", "rev-vdW-DF2": 3.29, "r²SCAN+rVV10": 3.61, "optB88-vdW": 3.79, "RPBE": 4.95}], "agreement": {"margin": 0.05, "all methods but RPBE": {"on_each_member's_sign": {"agree": 2, "disagree": 0}, "on_each_pair's_order": {"agree": 1, "disagree": 0}}, "all methods": {"on_each_member's_sign": {"agree": 2, "disagree": 0}, "on_each_pair's_order": {"agree": 1, "disagree": 0}}, "r²SCAN+rVV10 against rev-vdW-DF2": {"on_each_member's_sign": {"agree": 2, "disagree": 0}, "on_each_pair's_order": {"agree": 1, "disagree": 0}, "mean_difference": 0.175, "mean_absolute_difference_as_percent_of_the_mean_size": 7.9, "mean_absolute_difference_in_changes_between_members_as_percent_of_their_mean_size": 13.5}, "optB88-vdW against rev-vdW-DF2": {"on_each_member's_sign": {"agree": 2, "disagree": 0}, "on_each_pair's_order": {"agree": 1, "disagree": 0}, "mean_difference": 0.29, "mean_absolute_difference_as_percent_of_the_mean_size": 13.1, "mean_absolute_difference_in_changes_between_members_as_percent_of_their_mean_size": 19.5}, "RPBE against rev-vdW-DF2": {"on_each_member's_sign": {"agree": 2, "disagree": 0}, "on_each_pair's_order": {"agree": 1, "disagree": 0}, "mean_difference": 0.865, "mean_absolute_difference_as_percent_of_the_mean_size": 39.1, "mean_absolute_difference_in_changes_between_members_as_percent_of_their_mean_size": 74.0}}}]}